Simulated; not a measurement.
{"formula": "TiGeO4", "space_group": "P2_1/c", "property": "point defect", "of": {"defect": "Ge on Ti's site"}, "method": {"name": "HSE06 supercell at one k-point, with the atoms held where r²SCAN left them after a search in PBEsol, and corrected for its size", "program": "VASP 6.6.1, with our DFT code for the band gap and the permittivities, and pydefect 0.10.1 for the correction", "known_error": "This sort of defect wasn't checked systematically, but donors' levels deeper than 0.1 eV were 0.3 eV from measured ones on average, and anion vacancies' 0.5 eV; it binds localised holes less deeply than our study in r²SCAN, by up to 2 eV in the widest gaps."}, "notes": ["Charges from +2 to −2 were calculated, in a supercell of 96 atoms whose images lie 10.7 Å apart. There, at one mean-value k-point, away from Γ, VASP relaxed 16 defect structures with PBEsol, and then, with r²SCAN, the best at each charge that the defect held. A relaxation stops, often at its first step in the second functional, once it is predicted to gain under 4 meV more in the first or 8 meV in the second, and that gain is counted. One that runs out of steps may have up to 50 meV left. The size correction (after Kumagai and Oba) uses a static permittivity of 33 to 188 by axis.", "An electron that might trap itself beside it wasn't sought. Only the nearest neighbours are listed, so longer bonds may be left out.", "In such a compound of Ti, HSE06's gap may be too wide as well as too narrow, and the levels' depths err with it.", "The remaining notes are on the crystal's structure and ground state.", "The gap in r²SCAN is typically 20 to 30% too narrow, by our tests."], "values": {"host_band_gap_eV": 3.22, "stable_charges": [0], "transition_levels": []}, "structure": {"cell": {"a": 5.373, "b": 4.492, "c": 5.347, "beta": 113.47}, "sites": [["Ti", "2a", 0, 0, 0], ["Ge", "2d", 0.5, 0, 0.5], ["O", "4e", 0.1603, 0.1864, 0.3554], ["O", "4e", 0.3534, 0.7023, 0.6571]], "relaxed_in": "r²SCAN", "starting_structure": "a calculated one from the Alexandria database"}, "ground_state": {"method": "r²SCAN", "program": "our DFT code", "energy_above_hull_meV_per_atom": 46, "magnetic_order": "none"}, "notes_on_the_results": {"notes": ["VASP then ran HSE06 on two of the defect's structures and on the perfect cell, with the atoms held. Those are the states that were stable in r²SCAN or might become so, and the hybrid hasn't tested any other charge. The valence-band top is the perfect cell's highest level, moved by r²SCAN's step from its k-point to the true top, and the gap of 3.2 eV is HSE06's by our DFT code.", "The defect is neutral at every Fermi level, with no level found in the gap. No positive state was found to be stable in the gap (though the crossing (+1/0) lies only 0.11 eV inside the valence band). No negative state was found to be stable in the gap.", "Counting from the valence-band top, the study from r²SCAN's energies, in the same gap, has (+1/0) at 0.12 eV. That study's energy at a charge of +1 isn't plain r²SCAN's, whose self-interaction tends to spread a carrier. The trapped hole's energy is taken from its orbital, as calculated in the same structure without that carrier.", "At a charge of 0, it has 6 O at 1.88 to 1.92 Å, where Ti had 6 O at 1.94 to 1.97 Å."]}, "run_times": {"this_property": ["Our DFT code, r²SCAN single point (12 atoms, 72 k-points): 7 s on 4 vCPUs (Intel Xeon).", "Our DFT code, HSE06 single point with band energies (12 atoms, 90 k-points, bands at 1 k-point): 43 s on 16 vCPUs (Intel Xeon).", "Our DFT code, r²SCAN single point with band energies (12 atoms, 160 k-points, bands at 4 k-points): 13 s on 4 vCPUs (Intel Xeon).", "Our DFT code, r²SCAN DFPT Γ-point phonons, permittivity and Born charges with their ground state (12 atoms, 120 k-points, further k-points of its own for the field's response): 38 s on 16 vCPUs (AMD EPYC).", "Our DFT code, r²SCAN DFPT Γ-point phonons with their ground state (12 atoms, 480 k-points): 62 s on 16 vCPUs (AMD EPYC).", "pydefect, finite-size charge corrections, 20 runs: 2 to 5 s each on 4 vCPUs, summing to 48 s.", "Its runs, timed or not, include those on the perfect crystal, and the semilocal search for the defect's structures."]}}